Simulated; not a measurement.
{"material": "amorphous Hf₆₇Mg₃₃ oxide", "nominal_atomic_percent": {"Hf": 25.09, "Mg": 12.36, "O": 62.55}, "how_its_cells_were_made": "The learned potential PET-MAD-S 1.6 cooled 6 melts of about 100 atoms (starting temperature 4100 to 4500 K) at 93 to 290 K/ps, with its pressure corrected to DFT's, to 45% of their starting temperature, and then to 300 K in a few ps. VASP, in r²SCAN+rVV10 without spin, then relaxed each glass's atoms and volume at 0 K. Springs kept the hot anions from pairing. So fast a quench leaves more disorder than a real glass has, and the composition may really crystallise or unmix.", "cell": "Number 1 of 6. One cell's values scatter about the glass's.", "atoms_in_the_cell": {"Hf": 25, "Mg": 12, "O": 62}, "structure": {"method": "A learned potential's quench, last relaxed in r²SCAN+rVV10 by our DFT code.", "cubic_cell_side_angstrom": 10.708, "positions_angstrom": {"Hf": [[4.2, 1.81, 3.6], [7.02, 5.01, 9.9], [2.71, 9.21, 3.8], [0.9, 1.2, 4.26], [7.95, 8.23, 7.82], [5.05, 7.82, 1.88], [10.4, 1.46, 0.63], [8.04, 9.52, 0.72], [7.79, 6.05, 2.09], [9.39, 5.13, 7.74], [2.19, 6.2, 4.42], [4.21, 2.78, 9.6], [4.62, 8.82, 6.93], [2.64, 0.64, 7.08], [8.71, 2.34, 5.4], [1.34, 4.48, 9.47], [5.51, 10.41, 9.61], [6.92, 2.94, 1.77], [10.39, 9.36, 5.74], [2.02, 7.39, 0.99], [1.78, 7.14, 7.39], [0.37, 9.93, 9.33], [4.64, 5.09, 6.99], [1.7, 3.84, 1.76], [1.72, 3.61, 6.44]], "Mg": [[9.85, 7.19, 10.21], [2.94, 0.13, 1.05], [8.31, 1.75, 8.76], [7.3, 8.88, 4.2], [10.29, 4.77, 4.55], [10.24, 8.65, 2.72], [7.78, 5.85, 5.18], [5.22, 7.16, 4.69], [5.77, 1.85, 6.7], [4.94, 7.28, 9.67], [4.85, 4.53, 3.94], [8.53, 0.67, 2.91]], "O": [[5.09, 3.3, 7.83], [1.55, 7.96, 5.41], [5.62, 5.85, 8.56], [3.4, 7.97, 8.39], [7.32, 9.9, 2.53], [5.27, 2.56, 5.0], [9.21, 8.54, 4.36], [6.33, 8.35, 5.97], [6.0, 8.69, 8.55], [3.83, 6.87, 0.48], [0.68, 2.18, 2.45], [5.49, 1.6, 2.17], [7.23, 0.4, 9.89], [1.13, 4.9, 3.34], [4.81, 0.26, 7.65], [3.41, 3.4, 2.77], [3.91, 6.37, 3.33], [8.16, 4.53, 0.81], [2.96, 3.81, 10.66], [8.8, 4.31, 5.94], [3.4, 9.94, 5.72], [5.89, 3.36, 10.56], [3.19, 9.0, 1.7], [6.59, 7.25, 3.24], [8.49, 1.78, 1.21], [2.53, 1.98, 5.32], [1.41, 7.58, 2.91], [1.22, 0.23, 0.27], [3.25, 4.58, 5.41], [0.87, 5.55, 6.01], [0.45, 3.24, 0.1], [3.78, 7.04, 6.12], [0.11, 2.93, 5.21], [9.96, 0.92, 9.43], [8.93, 7.68, 1.3], [5.89, 5.45, 5.47], [7.84, 2.43, 3.67], [0.77, 8.3, 10.53], [0.75, 9.91, 3.88], [2.16, 10.34, 8.61], [8.95, 5.7, 3.61], [8.97, 8.91, 9.55], [8.38, 6.38, 9.13], [4.71, 8.86, 3.71], [6.38, 6.59, 0.52], [2.76, 0.45, 3.11], [4.12, 0.96, 10.38], [2.69, 5.16, 7.97], [0.33, 6.15, 8.79], [5.73, 9.15, 0.44], [6.36, 4.6, 2.71], [9.59, 0.66, 4.6], [0.82, 0.33, 6.29], [9.7, 10.28, 1.53], [0.23, 3.73, 7.92], [8.77, 9.68, 6.88], [2.58, 2.49, 8.04], [7.66, 1.67, 6.9], [8.69, 6.78, 6.66], [0.39, 8.57, 7.64], [1.22, 5.58, 0.62], [8.21, 3.81, 8.73]]}}, "density": {"method": "The volume that VASP's r²SCAN+rVV10 gave after the learned potential's quench.", "known_error": "It was 4% from the measured density (root mean square) in 45 oxide glasses and dense films.", "g_per_cm3": 7.77}, "thermal_conductivity": {"method": "Calculated by the harmonic theory of Allen and Feldman, in r²SCAN+rVV10 without spin, by our plane-wave PAW DFT code. That relaxed the cell's atoms again at its volume, to 0.003 eV/Å, and found its force constants by perturbation theory, at 500 eV and Γ. They were interpolated to 4×4×4 wavevectors, with the long-ranged forces of the Born charges. A mode's diffusivity sums its couplings to the others by the heat flux, and we gave that sum's delta function a Gaussian's standard deviation of 1.2 meV, which is four spacings of the lower half of the modes. The modes have Bose–Einstein statistics, and the structure is frozen at every temperature. Anharmonicity, the long free paths of sound waves, any electrons' heat and a film's interfaces are left out.", "known_error": "It usually reads low, and it failed its check on films. For about 55 bulk oxide glasses at room temperature, it gave a median 0.8 of the measured value, and 0.65 to 1.1 for eight in ten. About a quarter of those were measured as diffusivities, which we multiplied by our own heat capacities. For 19 oxide and nitride films the median was 0.8 too, but that range was 0.5 to 1.6, and it predicted the changes between one laboratory's films no better than assuming none. In–Zn and In–Ga–Zn oxides read 0.45 to 0.75, and no oxide of Hf or Zr could be checked. Other temperatures are nearly unchecked, and the cold values can be much lower still, as Si₃N₄'s was at 100 K.", "at_300_k_w_per_m_k": 0.786, "along_x_y_and_z_at_300_k_w_per_m_k": [0.757, 0.773, 0.829], "by_temperature_w_per_m_k": {"100 K": 0.373, "150 K": 0.525, "200 K": 0.642, "250 K": 0.726, "300 K": 0.786, "400 K": 0.861, "500 K": 0.902, "600 K": 0.927}}, "dielectric_response": {"method": "Perturbation theory in r²SCAN+rVV10 by our DFT code, on a shifted 2×2×2 mesh, with the ions' part from the harmonic modes at Γ. One soft mode can dominate that part in a cell.", "known_error": "These weren't themselves checked against measurements. In 356 oxide cells both constants were a median 2% above those of a method in VASP, whose static constant erred by about 25% against measured oxides. That one was 1.6 to 1.8 times too high for five of nine films with much La or Zr, and only 0.4 to 0.6 of the four highest measured constants, those of Nb₂O₅, SrTa₂O₆, LaLuO₃ and a bismuth borate.", "electronic_dielectric_constant": 3.89, "static_dielectric_constant": 15.1, "mean_born_charges_e": {"Hf": 4.71, "Mg": 2.14, "O": -2.31}}, "notes_on_the_results": {"remarks": ["2 of the 6 melts showed Bragg peaks at first, and ended amorphous only when cooled again, faster."]}, "run_times": ["r²SCAN+rVV10 relaxation, perturbation theory with a field and Allen–Feldman sums in our DFT code (99 atoms): 721 s on 16 vCPUs (AMD EPYC)."]}